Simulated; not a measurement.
{"formula": "Cu2Mg3Cl8", "space_group": "C2/m", "property": "effective masses", "method": {"name": "r²SCAN+rVV10 without spin–orbit coupling or phonons, as the bare bands' conductivity masses, averaged over each edge's carriers at 300 K", "program": "The DFT code and BoltzTraP2 26.3.1", "known_error": "We have no test on bands as narrow as its holes', whose masses depend strongly on the functional, and whose real carriers often hop as small polarons, while in our tests the electrons' masses of 12 semiconductors were 8% off HSE06's."}, "notes": ["The layers lie in the bc plane.", "A carrier's mass is the harmonic mean over directions.", "The distance to the next band is the least at one k-point, among the states within 0.1 eV of the edge.", "Values are capped at 50 mₑ. A heavier mass is only rough, and the interpolation's noise can make it far too light.", "Coordinates of k are in the reciprocal axes of the conventional cell.", "The remaining notes are on the crystal's structure and ground state.", "r²SCAN binds monovalent Cu in halides too weakly against divalent Cu and the metal, by 0.3 to 0.5 eV for each Cu atom in our tests against measurement. So it makes the real CuCl, CuBr and CuI unstable, and halides with less Cu too stable.", "r²SCAN+rVV10 puts Cu's and Ag's filled d levels too high, so such a compound's gap is typically 1 to 2 eV too narrow, and can close."], "values": {"electron_mass_mₑ": 0.47, "electron_masses_by_direction_mₑ": {"along b": 0.37, "at 7° from c": 0.47, "at 7° from the normal to the bc plane": 0.66}, "electron_mass_within_layers_mₑ": 0.41, "electron_density_of_states_mass_mₑ": 0.47, "effective_density_of_conduction_states_at_300_K_per_cm3": 8.1e+18, "conduction_bottom_at": "Γ", "distance_to_the_next_conduction_band_eV": 0.87, "hole_mass_mₑ": 9.7, "hole_masses_by_direction_mₑ": {"along b": 5.3, "at 4° from c": 9.9, "at 4° from the normal to the bc plane": "over 50"}, "hole_mass_within_layers_mₑ": 6.9, "hole_density_of_states_mass_mₑ": 11, "effective_density_of_valence_states_at_300_K_per_cm3": 8.7e+20, "valence_top_at": "zone-boundary point k = (1, 0, 0)", "distance_to_the_next_valence_band_eV": 0.01}, "structure": {"cell": {"a": 12.438, "b": 7.336, "c": 6.334, "beta": 110.15}, "sites": [["Cu", "4i", 0.3872, 0, 0.9248], ["Mg", "2a", 0, 0, 0], ["Mg", "4h", 0, 0.2522, 0.5], ["Cl", "4i", 0.1178, 0, 0.7476], ["Cl", "4i", 0.3772, 0, 0.2725], ["Cl", "8j", 0.1203, 0.2354, 0.2572]], "relaxed_in": "r²SCAN+rVV10", "starting_structure": "a calculated one from the Alexandria database"}, "ground_state": {"method": "r²SCAN+rVV10", "program": "dft", "energy_above_hull_meV_per_atom": 20, "magnetic_order": "none"}, "notes_on_the_results": {"notes": ["Holes, whose edge lies at the zone-boundary point k = (1, 0, 0): 5.26 mₑ along b, 9.87 at 4° from c and 61 at 4° from the normal to the bc plane, with a harmonic mean of 9.74. Within the layers the mass runs from 5.26 mₑ along b to 9.90 along c, with a harmonic mean of 6.87. Their density-of-states mass, with all bands and valleys, is 10.6 mₑ. At the edge's own wavevector, the next band lies 0.07 eV lower. Among the states within 0.1 eV of the edge, that vertical distance falls to about 0.01 eV."]}, "run_times": {"this_property": ["r²SCAN+rVV10 single point with band energies, 6 runs (13 atoms, 36 k-points): from 6 s (bands at 194 k-points) to 38 s (bands at 320 k-points) on 16 vCPUs, summing to 1.8 min.", "BoltzTraP2, band interpolation and Boltzmann transport (13 atoms, 7 bands, 459 irreducible k-points): 19 s on 4 vCPUs (AMD EPYC).", "Together these used 30 vCPU-minutes."]}}